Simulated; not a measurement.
{"formula": "HfSiO4", "space_group": "I4_1/amd", "property": "point defect", "of": {"defect": "P on Si's site"}, "method": {"name": "HSE06 supercell at one k-point, with the atoms relaxed from where r²SCAN left them after a search in PBEsol, and corrected for its size, with r²SCAN's changes of energy in a larger supercell of 252 atoms", "program": "VASP 6.6.1, with our DFT code for the band gap and the permittivities, and pydefect 0.10.1 for the correction", "known_error": "Twenty donors' levels were 0.13 eV from measured ones on average, but the eight deeper than 0.1 eV were 0.3 off and the worst 1.2; those tests had no larger supercell and no relaxation in the hybrid."}, "notes": ["Only the nearest neighbours are listed, so longer bonds may be left out.", "The remaining notes are on the crystal's structure and ground state.", "The gap in r²SCAN is typically 20 to 30% too narrow, by our tests."], "caution": "Some of these results are doubtful; see the notes after them.", "structure": {"origin_choice": 2, "cell": {"a": 6.582, "c": 5.971}, "sites": [["Hf", "4a", 0, 0.75, 0.125], ["Si", "4b", 0, 0.25, 0.375], ["O", "16h", 0, 0.0654, 0.1949]], "relaxed_in": "r²SCAN", "starting_structure": "a measured one from the Crystallography Open Database"}, "values": {"host_band_gap_eV": 7.23, "stable_charges": null, "transition_levels": [{"charges": "+1/-1", "above_valence_band_eV": 5.68, "below_conduction_band_eV": 1.56}, {"charges": "-1/-3", "above_valence_band_eV": null, "below_conduction_band_eV": null}]}, "ground_state": {"method": "r²SCAN", "program": "our DFT code", "energy_above_hull_meV_per_atom": 0, "magnetic_order": "none"}, "notes_on_the_results": {"notes": ["Charges from +1 to −3 were calculated, in a supercell of 96 atoms whose images lie 11.1 Å apart. There, at one mean-value k-point, away from Γ, VASP relaxed 16 defect structures with PBEsol, and then, with r²SCAN, the best at each charge that the defect held. A relaxation stops, often at its first step in the second functional, once it is predicted to gain under 4 meV more in the first or 8 meV in the second, and that gain is counted. One that runs out of steps may have up to 50 meV left. The size correction (after Kumagai and Oba) uses a static permittivity of 11.6.", "VASP then relaxed the perfect cell and six of the defect's structures in HSE06, on the same lattice. The perfect cell's atoms moved by up to 0.01 Å, which gained 0.01 eV, and the defect's structures were given the same moves beforehand. The valence-band top is the perfect cell's highest level, moved by r²SCAN's step from its k-point to the true top. The gap of 7.23 eV is HSE06's by our DFT code on r²SCAN's structure, less the 0.01 eV by which relaxing narrowed it at the cell's k-point. These values leave out spin–orbit coupling, which hardly changes the ground state's gap.", "The study in r²SCAN has these doubts. At a charge of −3, but for the move of the conduction-band bottom to HSE06's, electrons are bound hardly more deeply than in the perfect crystal, if at all, and may lie on the host. So that charge isn't counted. Whether a charge more negative than −1 is stable isn't known, since that turns on an energy that this method can't give. The hybrid started only from its structures, so a level beside a charge of −3 isn't settled here either.", "With r²SCAN, VASP also relaxed the states that are stable or nearly so in a larger supercell, of 252 atoms whose images lie 14.5 Å apart, and corrected them likewise. That changed their energies by 0.00 eV at +1, −0.02 eV at 0, +0.01 eV at −1, +0.07 eV at −2 and +0.06 eV at −3. HSE06 wasn't run in that cell, and its energies at those charges are given the same changes.", "As the Fermi level rises through the gap, the defect's charge seems to go from +1 to −1, then −3. (+1/−1) lies 5.68 eV above the valence-band top and 1.56 eV below the conduction-band bottom. It takes more than one electron at once (negative U), and there the charge 0 lies 0.94 eV higher. (−1/−3) isn't settled, and came out 6.87 eV above the valence-band top and 0.37 eV below the conduction-band bottom. It takes more than one electron at once (negative U), and there the charge −2 lies 0.38 eV higher.", "Counting from the valence-band top, the study from r²SCAN's energies, in HSE06's gap of 7.24 eV on r²SCAN's structure, has (+1/−1) at 5.62 eV; (−1/−3) at 6.76 eV. Not all of that study's levels are settled.", "At a charge of +1, it has 4 O at 1.53 Å, where Si had 4 O at 1.62 Å. At a charge of −1, it has 3 O at 1.57 Å, where Si had 4 O at 1.62 Å (of which 1 O is now 2.85 Å away), and lies 1.1 Å off the site. At a charge of −3, it has 3 O at 1.69 to 2.05 Å, where Si had 4 O at 1.62 Å (of which 1 O is now 2.60 Å away), and lies 0.9 Å off the site.", "The defect's own relaxation in HSE06 gained 0.01 eV at +1, 0.01 eV at 0, 0.02 eV at −1, 0.02 eV at −2 and 0.03 eV at −3.", "The following capture's numbers are only for information, and aren't settled, since one of its two states isn't counted as stable. At a charge of −3 the defect can capture a hole from the valence-band top, which frees 6.49 eV. The atoms then move, by 2.4 amu^½ Å in mass-weighted distance, and give 1.35 eV to phonons, so the emission peaks at 5.14 eV. Of that relaxation, 0.32 eV is the correction for the cell's size, mostly for the ions' polarisation beyond it. The motion and its forces are only those within the cell. By the forces that set off that motion, the phonons' mean energy is 73 meV, and so the Huang–Rhys factor is 18. That makes the band 0.74 eV wide at half its height in the cold, and 0.79 eV at 300 K. The two states' parabolas cross 4.9 eV up, which is the classical barrier to capture without light. Any error in HSE06's gap passes into these energies. This capture is at the level (−2/−3), 6.49 eV above the valence-band top and 0.74 eV below the conduction-band bottom. That isn't among the levels above, since the state at a charge of −2 misses being stable by 0.38 eV where it comes nearest. In that state, with one unpaired electron and 47% of the atoms' spin on one P, it has 3 O at 1.65 to 1.80 Å, where Si had 4 O at 1.62 Å (of which 1 O is now 2.62 Å away), and lies 0.9 Å off the site.", "HSE06 often makes so wide a gap too narrow, by a few tenths of an eV or, in the widest, by over 2 eV, so levels may lie further from one edge or both than is given, and one just inside the true gap may be missed."]}, "run_times": {"this_property": ["Our DFT code, r²SCAN single point (12 atoms, 4×4×4 k-mesh): 4 s on 4 vCPUs (AMD EPYC 9R45).", "Our DFT code, HSE06 single point with band energies (12 atoms, 45 k-points, bands at 6 k-points): 41 s on 16 vCPUs (AMD EPYC).", "Our DFT code, r²SCAN single point with band energies (12 atoms, 192 k-points, bands at 4 k-points): 10 s on 4 vCPUs (AMD EPYC).", "Our DFT code, r²SCAN DFPT Γ-point phonons, permittivity and Born charges with their ground state (12 atoms, 4×4×4 k-mesh, further k-points of its own for the field's response): 31 s on 4 vCPUs (AMD EPYC 9R45).", "pydefect, finite-size charge corrections, 33 runs: 2 to 5 s each on 4 vCPUs, summing to 92 s.", "Its runs, timed or not, include those on the perfect crystal, and the semilocal search for the defect's structures."]}}